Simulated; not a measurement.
{"formula": "Zr2Ti3In3", "space_group": "Immm", "property": "Bader charges", "method": {"name": "r²SCAN, with Bader's analysis of the density", "program": "our DFT code", "known_error": "In our tests on over 100 crystals, our DFT code's and VASP's mean charges of an element differed by 0.01 e in the median, and by about 0.3 e at most, in perchlorates, where our DFT code's match a calculation with all the electrons."}, "notes": ["Sites are numbered by element in the order of the structure's list, and are given only where an element's atoms differ by 0.05 e or more.", "A Bader charge is not an oxidation state: in a salt it's usually smaller, and in an alloy it also counts how the atoms share the space.", "Our own script averages the atoms' charges, and gives any maximum of the density on a bond between two like atoms of a non-metal or metalloid to those atoms.", "Electrons between the atoms, as in an electride, count as an atom's unless the density has a maximum there.", "The remaining notes are on the crystal's structure and ground state.", "r²SCAN can give a metal moments that are too large, or that the real one lacks, and can choose the wrong order."], "structure": {"cell": {"a": 4.204, "b": 4.371, "c": 17.735}, "sites": [["Zr", "4i", 0, 0, 0.2437], ["Ti", "2a", 0, 0, 0], ["Ti", "4j", 0.5, 0, 0.1163], ["In", "2c", 0.5, 0.5, 0], ["In", "4j", 0.5, 0, 0.3761]], "relaxed_in": "r²SCAN", "starting_structure": "a calculated one from the Alexandria database"}, "values": {"mean_charges_e": {"Zr": 0.56, "Ti": 0.73, "In": -1.1}, "charges_of_unlike_sites_e": {"Ti1": 0.86, "Ti2": 0.67, "In1": -0.93, "In2": -1.19}, "mean_basin_volumes_Å3": {"Zr": 19.6, "Ti": 15.0, "In": 26.2}}, "ground_state": {"method": "r²SCAN", "program": "our DFT code", "energy_above_hull_meV_per_atom": 52, "magnetic_order": "antiferromagnetic"}, "run_times": {"this_property": ["Our DFT code, r²SCAN single point with Bader charges (16 atoms, 288 k-points, spin-polarised): 64 s on 16 vCPUs (AMD EPYC)."]}}